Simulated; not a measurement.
{"formula": "CaAl4S7", "space_group": "Pmn2_1", "property": "spin–orbit splittings at the band edges", "method": {"name": "r²SCAN with spin–orbit coupling", "program": "dft", "known_error": "In our tests on 11 semiconductors with no atom heavier than tellurium, r²SCAN's split-off energies were typically 5% under the measured ones (in Carrier and Wei, arXiv:cond-mat/0403409), while its gaps are usually too narrow, and its spin splittings have had only one test against measurement (Sakano et al., arXiv:1205.3005)."}, "notes": ["The bands, and so the gap, were made self-consistent with spin–orbit coupling, with no atom moved.", "Coordinates of k are in the reciprocal axes of the conventional cell.", "The remaining notes are on the crystal's structure and ground state.", "The gap in r²SCAN is typically 20 to 30% too narrow, by our tests."], "values": {"r²SCAN_gap_without_the_coupling_eV": 3.91, "r²SCAN_gap_with_the_coupling_eV": 3.9, "valence_top_at": "near k = (0.42, 0.5, 0)", "conduction_bottom_at": "Γ", "valence_spin_splitting_meV": 3, "valence_spin_splitting_coefficient_α_eV_Å": "under 0.05", "conduction_spin_splitting_meV": 0, "conduction_spin_splitting_coefficient_α_eV_Å": "under 0.05"}, "structure": {"cell": {"a": 15.119, "b": 6.263, "c": 6.065}, "sites": [["Ca", "2a", 0, 0.0793, 0], ["Al", "4b", 0.1203, 0.6522, 0.2228], ["Al", "4b", 0.2493, 0.8352, 0.7341], ["S", "2a", 0, 0.812, 0.3603], ["S", "4b", 0.1184, 0.7286, 0.8612], ["S", "4b", 0.1191, 0.3064, 0.3114], ["S", "4b", 0.2448, 0.8176, 0.3543]], "relaxed_in": "r²SCAN", "starting_structure": "a guess, made by putting other elements into another crystal's structure, and relaxing or resizing it with learned potentials"}, "ground_state": {"method": "r²SCAN", "program": "dft", "energy_above_hull_meV_per_atom": 53, "magnetic_order": "none"}, "notes_on_the_results": {"notes": ["Without the coupling, neither edge is a threefold level that lies clear of the other bands, so no split-off energy is given.", "Spins at the valence edge: the band's two branches lie 3.0 meV apart. The edge lies 0.035 Å⁻¹ from the zone-boundary point k = (0.5, 0.5, 0), where time reversal makes them meet, and under 1 meV higher than the band there. Near that point they have no splitting that is linear in k, or one with a coefficient under 0.05 eV Å. The fit gives about 0.042, which is too small to be resolved here.", "Spins at the conduction edge: the band's two branches lie within 1 meV of each other. Near Γ they have no splitting that is linear in k, or one with a coefficient under 0.05 eV Å."]}, "run_times": {"this_property": ["r²SCAN+SOC single point with band energies (24 atoms, 18 k-points, with a search for the band edges over many further k-points): 3.3 min on 16 vCPUs (AMD EPYC)."]}}